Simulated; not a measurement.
{"formula": "NaAlAs2O7", "space_group": "P2_1/c", "property": "band gap under pressure", "method": {"name": "r²SCAN, from cells of slightly less and more volume with the shape and atoms relaxed, at 0 K", "program": "dft", "known_error": "In our tests of r²SCAN on nine mostly stiff crystals without moments, the gap's dE/d ln V was on average 1.0 eV from the measured one and its dE/dP 7 meV per GPa, though a soft crystal's error per GPa can be many times that."}, "notes": ["The remaining notes are on the crystal's structure and ground state.", "The gap in r²SCAN is typically 20 to 30% too narrow, by our tests."], "values": {"gap_slope_with_pressure_meV_per_GPa": 38.8, "gap_slope_with_log_volume_eV": -3.44, "least_direct_gap_slope_with_log_volume_eV": -3.48, "hydrostatic_bulk_modulus_GPa": 88.7}, "structure": {"cell": {"a": 6.932, "b": 8.127, "c": 9.558, "beta": 107.58}, "sites": [["Na", "4e", 0.1922, 0.1389, 0.0306], ["Al", "4e", 0.2798, 0.726, 0.9939], ["As", "4e", 0.0568, 0.5358, 0.2024], ["As", "4e", 0.4847, 0.0885, 0.7078], ["O", "4e", 0.073, 0.6831, 0.0844], ["O", "4e", 0.0986, 0.6051, 0.3744], ["O", "4e", 0.1655, 0.5593, 0.8529], ["O", "4e", 0.2319, 0.1254, 0.7128], ["O", "4e", 0.3751, 0.5912, 0.6168], ["O", "4e", 0.4668, 0.5962, 0.1331], ["O", "4e", 0.4797, 0.7448, 0.8962]], "relaxed_in": "r²SCAN", "starting_structure": "a measured one from the Crystallography Open Database"}, "ground_state": {"method": "r²SCAN", "program": "dft", "energy_above_hull_meV_per_atom": 0, "band_gap_eV": 3.94, "magnetic_order": "none"}, "notes_on_the_results": {"notes": ["With 2% less and more volume (steps of 0.02 in ln V), and the shape and atoms relaxed, the pressure changes by +1.85 and −1.70 GPa, which is a bulk modulus of 88.7 GPa. Each 1% of volume changes a by 0.42%, b by 0.39% and c by 0.30%, and the angles too.", "The r²SCAN gap changes by +69 meV when squeezed and by −69 meV when stretched, so dE/d ln V is −3.44 eV and dE/dP is 38.8 meV per GPa.", "The least direct gap changes by +69 meV when squeezed and by −70 meV when stretched, so its dE/d ln V is −3.48 eV and its dE/dP is 39.2 meV per GPa."]}, "run_times": {"this_property": ["r²SCAN relaxation in a fixed cell, 9 runs (44 atoms, 72 k-points): from 33 s (3 steps) to 2.0 min (5 steps) on 16 vCPUs, summing to 9.2 min.", "r²SCAN single point with band energies, 3 runs (44 atoms, 24 k-points, bands at 48 k-points): 13 to 41 s each on 16 vCPUs, summing to 83 s.", "Together these used 2.8 vCPU-hours."]}}